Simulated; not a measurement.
{"formula": "Sn3Bi", "space_group": "Immm", "property": "electric field gradients and quadrupole couplings", "method": {"name": "r²SCAN+rVV10", "program": "dft", "known_error": "In our tests on 74 crystals, 83 quadrupole couplings of various elements lay typically 10% from the measured ones, and within 25% four times in five, though small ones can be far off."}, "notes": ["The gradients are for atoms at rest. Vzz is the tensor's principal value of largest size. A coupling is the size of eQVzz/h, for the isotope's tabulated quadrupole moment Q (Stone, IAEA, INDC(NDS)-0833, 2021, and for Bi arXiv:2503.19488). A site's number counts its element's sites in the structure's order. The gradients are calculated with harder PAW data than usual, which can change the gradients at elements other than Bi by about a tenth.", "Spin–orbit coupling is left out, which can move the gradients at and beside Sn and Bi. In our tests it moved some heavy elements' by next to nothing, and Bi's in Bi₂Se₃ by over half."], "caution": "Some of these results are doubtful; see the notes after them.", "structure": {"cell": {"a": 3.27, "b": 5.669, "c": 12.356}, "sites": [["Sn", "2a", 0, 0, 0], ["Sn", "4i", 0, 0, 0.2448], ["Bi", "2c", 0.5, 0.5, 0]], "relaxed_in": "r²SCAN+rVV10", "starting_structure": "a calculated one from the Alexandria database"}, "values": {"sites": {"Sn1": {"Vzz_1e21_V_per_m2": -14.4, "asymmetry": 0.18}, "Sn2": {"Vzz_1e21_V_per_m2": -5.49, "asymmetry": 0.02}, "Bi": {"Vzz_1e21_V_per_m2": -20.5, "asymmetry": 0.47, "Vzz_axis": "along c (towards a neighbouring Sn)", "isotope": "209Bi", "quadrupole_coupling_size_MHz": 209, "highest_NQR_line_MHz": 34.2}}}, "ground_state": {"method": "r²SCAN+rVV10", "program": "dft", "energy_above_hull_meV_per_atom": 98, "magnetic_order": "none"}, "notes_on_the_results": {"notes": ["By Löwdin's projections, Bi's p orbital along the axis of Vzz holds 1.08 electrons, and the two across it 0.99 each on average. These counts move charge from anions to cations, so they compare only between sites with like neighbours, and to about 0.03 electron. In our tests an imbalance of under 0.2 electron followed the gradient poorly.", "At Sn1 and Sn2, a coarser mesh of k-points may change the gradient by up to a quarter, or by 0.04 × 10²¹ V/m² where it is small.", "The remaining notes are on the crystal's structure and ground state.", "The crystal's relaxation began in space group Imm2 with 4 atoms in the primitive cell, and ended within 0.03 Å of the higher symmetry of space group Immm."]}, "run_times": {"this_property": ["r²SCAN+rVV10 single point with electric field gradients, 2 runs (4 atoms, 800 eV cutoff): 36 s (3,645 k-points) and 66 s (8,640 k-points) on 16 vCPUs (AMD EPYC).", "r²SCAN+rVV10 single point (4 atoms, 2,000 k-points): 17 s on 16 vCPUs (AMD EPYC).", "Together these used 32 vCPU-minutes."]}}